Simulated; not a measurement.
{"material": "amorphous As₁₃Sb₁₀Te₇₇", "family": "selector and phase-change alloys", "design": {"base": "Te", "second": "Sb", "second_percent": 10, "third": "As", "third_percent": 13, "fourth": null, "fourth_percent": 0}, "nominal_atomic_percent": {"As": 13.0, "Sb": 10.0, "Te": 77.0}, "method": "One cell of this glass. A learned potential (a NEP) made a melt of about 100 atoms at 1400 K. The DFT code then cooled it on r²SCAN+rVV10's own forces, from 1200 to 300 K at 14 K/ps under 0.3 GPa, at Γ, with large-core PAW datasets, a cutoff of 300 eV, a smearing of 0.15 eV, steps of 12 fs and a loose convergence of the electrons. It then relaxed the atoms and the volume at 0 K, with its usual datasets. One cell's values scatter about the glass's. The load was chosen to bring six trial glasses near their measured densities when a learned potential cooled them. So fast a quench leaves more disorder than a real glass has, and the composition may really crystallise or unmix. The DFT code calculated the cells in r²SCAN+rVV10 at Γ, without spin. A cell counts as relaxed if no force is over 0.15 eV/Å. A learned potential proposes how the ions follow a strain or a field, and directions in which it slides are pinned. That can leave one cell's modulus a fifth too high. The moduli are Voigt's averages, an upper bound. Neighbours are counted within 0.4 Å of the sum of their covalent radii but not across four-membered rings, and their means are over the atoms. The mean bond length averages each kind of bond's median. The formation energy is from the elements' crystals, in the same build and at the same cutoff but on their own k-meshes, with no correction. The electrons' responses are plain r²SCAN's. ε∞ and the Born charges are by perturbation theory, on a shifted 2×2×2 mesh. The spectrum is the DFT code's, of independent electrons on a 2×2×2 mesh, with the empty bands raised by HSE06's shift. Tauc's line is fitted where α is 100,000 to 400,000 per cm. The index is at 1550 nm, from that spectrum alone. The index leaves out the defects' absorption, below the Tauc gap or under 0.25 eV in r²SCAN. From that cut up to the foot of the range of Tauc's fit, or to 0.2 eV above the cut if that is higher, ε₂ is capped by a curve of Tauc's form, (1 − cut/E)², which is scaled to meet the spectrum there, so that ε₂ falls to zero with no step. That shape is a choice. The cut, and the share of ε₂ that the cap keeps, are the whole glass's. A nearly gapless cell's index can be a fifth from the others'. The gap between a cell's HSE06 levels is left out where its gap at Γ in r²SCAN+rVV10 is under 0.25 eV, as such a cell may have a lower state with spin.", "check_against_measurements": "None of these values has been checked against measurements.", "atoms_in_the_cell": {"As": 12, "Sb": 10, "Te": 75}, "density_g_per_cm3": 5.675, "youngs_modulus_gpa": null, "mean_coordination": 2.454, "mean_bond_length_angstrom": 2.801, "formation_energy_ev_per_atom": 0.091, "refractive_index": 5.062, "tauc_gap_ev": 0.573, "bulk_modulus_gpa": null, "shear_modulus_gpa": null, "hse06_gap_between_levels_at_gamma_ev": null, "failures": ["It gave no response to a field. Its gap in r²SCAN is under 0.25 eV, at Γ or on a 2×2×2 mesh, which is too narrow for a response to a field."], "structure_relaxed_by_dft": {"cubic_cell_side_angstrom": 15.066, "positions_angstrom": {"As": [[8.072, 14.838, 0.674], [10.088, 2.912, 3.626], [9.313, 7.694, 13.043], [5.519, 11.998, 1.797], [6.18, 13.402, 14.947], [3.106, 10.282, 4.041], [9.069, 4.611, 10.86], [1.204, 8.144, 7.564], [4.552, 0.665, 2.58], [11.769, 3.44, 0.188], [4.828, 0.368, 0.078], [12.603, 7.596, 7.191]], "Sb": [[3.241, 3.135, 1.498], [3.709, 10.857, 0.133], [6.091, 13.8, 8.249], [1.119, 10.863, 10.78], [9.115, 0.694, 10.176], [14.634, 3.947, 12.073], [0.186, 0.099, 8.369], [4.599, 6.389, 3.762], [1.911, 7.201, 11.738], [2.524, 14.146, 14.491]], "Te": [[0.948, 9.35, 13.241], [0.459, 10.83, 4.397], [2.857, 14.658, 11.64], [13.777, 3.734, 1.816], [10.492, 8.395, 5.644], [2.458, 14.179, 7.116], [5.577, 1.302, 12.074], [14.454, 7.34, 9.736], [1.412, 2.128, 10.019], [4.002, 11.187, 11.064], [6.588, 9.876, 7.54], [1.037, 10.771, 7.31], [8.603, 14.784, 7.531], [0.778, 1.218, 0.195], [5.811, 4.218, 1.846], [9.146, 6.056, 7.772], [14.687, 7.253, 5.645], [2.528, 4.063, 13.978], [3.337, 5.439, 8.852], [12.061, 3.319, 10.977], [3.878, 6.534, 13.92], [11.369, 10.304, 3.774], [3.012, 2.635, 5.253], [7.731, 10.568, 1.568], [7.317, 14.149, 11.729], [14.995, 6.133, 0.603], [3.458, 8.314, 5.746], [9.884, 13.814, 14.102], [12.26, 0.673, 5.62], [13.716, 13.772, 1.495], [6.55, 4.912, 13.775], [11.209, 12.43, 1.132], [8.99, 13.685, 2.869], [11.96, 4.968, 7.21], [2.747, 13.881, 2.817], [11.38, 12.415, 5.568], [9.841, 10.308, 8.268], [4.479, 1.059, 8.001], [12.61, 10.852, 8.136], [11.406, 14.03, 10.473], [8.51, 3.314, 7.205], [4.91, 4.662, 6.146], [8.968, 3.382, 13.17], [0.202, 13.439, 11.449], [12.951, 5.965, 13.459], [9.375, 11.341, 10.901], [7.381, 7.181, 4.128], [5.564, 12.704, 5.667], [6.738, 5.964, 11.155], [13.85, 1.548, 13.333], [0.838, 4.46, 8.451], [6.518, 2.548, 9.65], [7.893, 8.767, 11.133], [13.216, 9.697, 10.623], [6.645, 14.89, 4.274], [9.759, 4.61, 1.655], [10.967, 8.08, 0.987], [3.686, 8.578, 9.995], [12.211, 1.285, 9.114], [6.881, 8.151, 0.538], [6.393, 7.172, 7.922], [14.018, 13.537, 5.244], [7.081, 9.858, 4.608], [10.7, 9.761, 13.764], [10.963, 6.556, 11.25], [5.564, 9.53, 13.51], [1.781, 4.524, 3.553], [7.179, 3.437, 4.716], [13.522, 8.162, 1.911], [11.832, 1.461, 2.039], [11.271, 5.076, 4.391], [0.862, 0.72, 3.972], [2.924, 8.764, 1.899], [0.303, 11.623, 1.372], [14.497, 2.193, 6.232]]}}, "electronic_dielectric_constant": null, "notes_on_the_results": {"why_null": "Values of hse06_gap_between_levels_at_gamma_ev that aren't known to be sound are left out. Values of youngs_modulus_gpa, bulk_modulus_gpa and shear_modulus_gpa that aren't known to be sound are left out."}, "run_times": ["melt and quench on a learned NEP in LAMMPS, and an anneal on PET-MAD-S 1.6, of which only 4 hot melts are used here, 6 runs (97 to 103 atoms): 1,175 to 2,290 s each on 4 vCPUs (AMD EPYC).", "r²SCAN+rVV10 dynamics in the DFT code, for one of a quench's four stages, 16 runs (97 to 103 atoms): 169 to 363 s each on one H100.", "r²SCAN+rVV10 relaxation, 4 runs (97 to 103 atoms): 213 to 341 s each on 8 vCPUs (Intel Xeon).", "r²SCAN optical spectrum and HSE06 levels in the DFT code, 4 runs (97 to 103 atoms): 224 to 979 s each on 16 vCPUs (Intel Xeon).", "r²SCAN+rVV10 elastic constants in the DFT code, with the ions' moves proposed by the learned potential PET-MAD-S 1.6, 4 runs (97 to 103 atoms): 243 to 1,030 s each on 16 vCPUs (AMD EPYC, Intel Xeon).", "r²SCAN response to a field in the DFT code, 2 runs (97 to 103 atoms): 28 to 47 s each on one H100.", "r²SCAN+rVV10 force constants in the DFT code, along moves proposed by the learned potential PET-MAD-S 1.6, 2 runs (97 to 103 atoms): 139 to 142 s each on 16 vCPUs (AMD EPYC)."]}